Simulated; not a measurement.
{"formula": "MgCrV3S8", "space_group": "R3m", "property": "lattice thermal conductivity", "of": {"temperature_K": 300}, "method": {"name": "harmonic phonons by finite displacements in r²SCAN", "program": "Our DFT code for the forces and phonopy 4.13 for the interpolation, with our own scripts for the force constants and sums", "known_error": "In our tests of r²SCAN, 11 of 136 crystals with a measured structure had an imaginary mode, and in 7 crystals whose lowest mode was at 20i to 73i cm⁻¹, VASP's lay within 9 cm⁻¹ of it."}, "notes": ["The electrons are smeared by 0.15 eV, which weakens any anomaly that comes from the Fermi surface.", "The k-points can move a metal's low modes far: in our tests a denser mesh raised one by half in one metal, and made a large imaginary one real in another.", "Wavevectors q are in the reciprocal axes of the conventional cell.", "The remaining notes are on the crystal's structure and ground state.", "Without a U, r²SCAN can turn an insulating sulfide or selenide with moments into a metal, as r²SCAN did GaV₄S₈ in our tests, though most such metals had no gap in HSE06 either.", "r²SCAN can give a metal moments that are too large, or that the real one lacks, and can choose the wrong order."], "caution": "Some of these results are doubtful; see the notes after them.", "values": {"conductivity_W_per_m_K": null}, "structure": {"cell": {"a": 6.945, "c": 17.455}, "sites": [["Mg", "3a", 0, 0, 0], ["Cr", "3a", 0, 0, 0.3707], ["V", "9b", 0.1861, 0.8139, 0.1995], ["S", "3a", 0, 0, 0.1355], ["S", "3a", 0, 0, 0.6194], ["S", "9b", 0.1621, 0.8379, 0.454], ["S", "9b", 0.1826, 0.8174, 0.9466]], "relaxed_in": "r²SCAN", "starting_structure": "a calculated one from the Materials Project"}, "ground_state": {"method": "r²SCAN", "program": "our DFT code", "energy_above_hull_meV_per_atom": 39, "magnetic_order": "ferromagnetic", "kind_of_order_is_decided_in_this_method": false}, "notes_on_the_results": {"notes": ["No conductivity was calculated, since the Boltzmann equation needs every phonon to be real.", "The imaginary modes weren't calculated again with more k-points, although too few can make one where the bands are steep.", "There are imaginary modes at 4 of the 4 wavevectors that were calculated. The lowest calculated mode is 192i cm⁻¹ at q = (0, 1/2, 1). It has 57% of its kinetic energy on V, 27% on Cr and 16% on S. So in r²SCAN the crystal would distort at 0 K, but that functional can invent such a mode in a magnetic metal. In our test it gave a stable ferromagnet (hcp Co) a mode of about 250i cm⁻¹ in two codes, where PBEsol has a real one at 266 cm⁻¹.", "The remaining notes are on the crystal's structure and ground state.", "The magnetic order is undecided, since the lowest states are too close to rank with confidence."]}, "run_times": {"this_property": ["Our DFT code, r²SCAN single point, 77 runs (spin-polarised): from 19 s (13 atoms, 6×6×6 k-mesh) to 2.2 min (26 atoms, 108 k-points) on 16 vCPUs (AMD EPYC), summing to 1.9 h.", "phonopy, phonon spectrum and thermal properties from given force constants (13 atoms): 2 s on 4 vCPUs (Intel Xeon).", "phonopy, phonon density of states from given force constants (13 atoms): 2 s on 4 vCPUs (Intel Xeon).", "Together these used 30 vCPU-hours."]}}